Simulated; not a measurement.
{"formula": "LiCrCl4", "space_group": "Imma", "property": "lattice thermal conductivity", "of": {"temperature_K": 600}, "method": {"name": "the phonons' Boltzmann equation with three-phonon, four-phonon and isotope scattering but none by spins, and wave-like tunnelling between branches, on forces from r²SCAN+U", "program": "The DFT code, phono3py 4.13 and FourPhonon 1.3, with our own scripts for the force constants", "known_error": "In our tests near 300 K, some in PBEsol, crystals that were too anharmonic for this method or had imaginary modes came out at 0.3 to 4 times the measured value."}, "notes": ["The crystal is taken as perfectly ordered, and any mixing of its elements on one kind of site, as in a solid solution, would usually lower the conductivity, and greatly if their masses differ widely.", "The forces are those of the antiferromagnetic state that was calculated, at 0 K. Heat that the spins carry is left out, and so is their scattering of phonons. That scattering would lower the lattice's part, above all where the spins are disordered. In our test at 300 K, MnF₂, MnO and MnTe, and NiO and Fe₂O₃ with a U, came out at 0.7 to 1.4 times their measured conductivities, but Cr₂O₃ at 3.4 times.", "An element's sites are numbered in the order in which the structure lists them.", "Wavevectors q are in the reciprocal axes of the conventional cell.", "The remaining notes are on the crystal's structure and ground state.", "In our tests on five chlorides and bromides, the gap in r²SCAN with a U was up to 1.5 eV too narrow.", "r²SCAN+U can choose the wrong magnetic order, or give one to a crystal that really has none."], "caution": "Some of these results are doubtful; see the notes after them.", "structure": {"cell": {"a": 6.999, "b": 7.249, "c": 10.207}, "sites": [["Li", "4a", 0, 0, 0], ["Cr", "4c", 0.25, 0.25, 0.25], ["Cl", "8h", 0, 0.025, 0.253], ["Cl", "8i", 0.2438, 0.25, 0.022]], "relaxed_in": "r²SCAN+U (U = 1 eV on Cr)", "starting_structure": "a calculated one from the Alexandria database"}, "values": {"conductivity_W_per_m_K": null}, "ground_state": {"method": "r²SCAN+U", "program": "dft", "energy_above_hull_meV_per_atom": 28, "magnetic_order": "antiferromagnetic"}, "notes_on_the_results": {"notes": ["The conductivity isn't settled, since at 600 K the calculated widths of its phonons are on average 11.9% of their frequencies, and we trust this perturbation theory only up to 8%. Without four-phonon scattering, whose calculated rates are unsure once they are so high, the mean width would be 6.7%. The fitted force constants give no imaginary phonon.", "The solution itself came to 1.30 W/(m K), as a mean over directions. That and the figures below may be far off, and count as no values. In our tests, crystals that were too anharmonic mostly came out at 0.4 to 0.9 times their measured conductivities, but CuI at 4 times. The force constants were fitted to the forces in 58 randomly displaced supercells, with Born charges found by perturbation theory with PBEsol+U, on the crystal as relaxed in that, with a U of 2.8 eV on Cr.", "By direction, the solution came to 2.50 W/(m K) along a, 0.67 along b and 0.74 along c.", "The heat capacity is 1.87 MJ/(m³ K). In displacements as large as classical thermal motion's, the cubic forces are 27% of the harmonic ones. The strongest bonds set that figure, which says little of a loosely held atom. Over all the modes, most of which carry little heat, the phonons' widths are on average 11.9% of their frequencies, and would be 6.7% without four-phonon scattering. Four-phonon collisions make 20% of the scattering of those that carry the heat.", "Half of the heat is carried by phonons below 57 cm⁻¹, and nine tenths below 163, in a spectrum that reaches 395. Half is carried by free paths of over 5.7 nm, in modes that hold 2.1% of the heat capacity. Half is carried by phonons that are faster than 2.3 km/s, and half by those that live longer than 2.2 ps. These medians follow whichever modes still carry the heat, so more scattering can raise them. Those figures are of the mean over directions. In the worst one, half of the heat is carried by modes that hold 0.56% of the heat capacity, and the carriers' velocities have a median component that way of 1.6 km/s, and their lifetimes a median of 3.3 ps. In the best, those are 1.6%, 2.5 km/s and 1.9 ps.", "By frequency, in steps of 20 cm⁻¹ from zero, the shares of the heat are 7, 25, 21, 13, 7, 8, 4, 3, 4 and 2%, with 5% above 200. By branch, counted from the lowest at each wavevector, the first 6 carry 15, 21, 31, 4, 2 and 9%, and the other 30 together 18%.", "These are the 8 modes with the largest shares of the heat on this mesh of 810 wavevectors, each with its number of equivalent wavevectors, its frequency, speed and lifetime, and their joint share: branch 3 at q = (1/9, 0, 0), ×2, 29 cm⁻¹, 5.4 km/s, 24 ps, 4.5%; branch 3 at q = (1/9, 1/9, 0), ×4, 31 cm⁻¹, 5.1 km/s, 9.2 ps, 2.7%; branch 3 at q = (1/9, 1/9, 1/5), ×8, 37 cm⁻¹, 4.3 km/s, 4.8 ps, 2.0%; branch 3 at q = (1/9, 0, 1/5), ×4, 36 cm⁻¹, 4.7 km/s, 6.3 ps, 1.9%; branch 3 at q = (0, 1/9, 0), ×2, 16 cm⁻¹, 3.1 km/s, 23 ps, 1.4%; branch 2 at q = (1/9, 1/9, 1/5), ×8, 26 cm⁻¹, 2.6 km/s, 8.7 ps, 1.3%; branch 3 at q = (2/9, 1/9, 1/5), ×8, 61 cm⁻¹, 4.7 km/s, 3.1 ps, 1.3%; branch 2 at q = (1/9, 1/9, 0), ×4, 18 cm⁻¹, 2.7 km/s, 13 ps, 1.0%. The modes nearest Γ also stand for the longer waves that the mesh misses, so their shares, and those of the lowest frequencies, depend on the mesh. The four-phonon rates are sampled at random, so the lifetime and share of a mode that is scattered mostly that way can be far off.", "It would be 22% higher without four-phonon scattering, 1% higher with one isotope of each element, and the same by relaxation times, which treat every collision as resisting the flow. Tunnelling between modes gives 22% of it, or 0.29 W/(m K), which is left out of the shares of the heat above. Our own correction for the longest sound waves, which phono3py's mesh samples poorly, gives 6% of the conductivity. In grains of 100 nm, whose walls scatter every phonon, it is 1.18 W/(m K), or 91% as much. That includes 0.29 W/(m K) of tunnelling, which was calculated again with the walls' scattering added to the modes' widths. Of the heat in those grains, tunnelling aside, half is carried below 60 cm⁻¹ and nine tenths below 170, and the lowest three branches carry 64%. With tunnelling, the conductivity within such a grain is 2.25 W/(m K) along a, 0.61 along b and 0.69 along c. Tunnelling isn't calculated again for the mean values without four-phonon scattering and with one isotope of each element, but is held at 0.29 W/(m K).", "By the fitted force constants, the lowest optical mode at Γ is 110 cm⁻¹, with 72% of its kinetic energy on Cl (48% on Cl2 and 24% on Cl1) and 21% on Cr; and the lowest mode of the waves that double the cell, at q = (0, 1/2, 1/2), is 36 cm⁻¹, with 69% of its kinetic energy on Cl (37% on Cl1 and 32% on Cl2) and 29% on Cr. Under 40 cm⁻¹ the fit can be off by tens of cm⁻¹, and can hide a weak instability. A mode can be low because its atoms are heavy, so these shares needn't show which atom is held most loosely.", "At 600 K its phonons are strongly damped. Heat then also shifts their frequencies, which is left out, and can change the value by a third or more.", "A separate calculation of its harmonic spectrum, by frozen waves, found no imaginary mode at its own wavevectors."]}, "run_times": {"this_property": ["Drawing of randomly displaced supercells: 2 s on 4 vCPUs (AMD EPYC).", "r²SCAN+U single point, 62 runs (spin-polarised): from 14 s (72 atoms, 4 k-points) to 2.1 min (120 atoms, 4 k-points) on 16 vCPUs, summing to 56 min.", "PBEsol+U single point (24 atoms, 24 k-points, spin-polarised): 33 s on 4 vCPUs (Intel Xeon).", "PBEsol+U single point (24 atoms, 90 k-points, spin-polarised): 12 s on 16 vCPUs (AMD EPYC).", "PBEsol+U relaxation (24 atoms, 24 k-points, spin-polarised, 5 steps): 10 s on 16 vCPUs (AMD EPYC).", "PBEsol+U single point with band energies, 2 runs (24 atoms, 90 k-points, spin-polarised): 15 s (bands at 44 k-points) and 61 s (bands at 26 k-points) on 16 vCPUs.", "PBEsol+U DFPT permittivity and Born charges with their ground state (24 atoms, 36 k-points, further k-points of its own for the field's response, spin-polarised): 31 s on 16 vCPUs (AMD EPYC).", "phono3py and FourPhonon, phonon Boltzmann transport with three-phonon scattering and randomly sampled four-phonon processes, after a fit of force constants to given forces (12 atoms, 810 three-phonon q-points): 5.3 min on 16 vCPUs (Intel Xeon).", "Together these used 17 vCPU-hours."]}}